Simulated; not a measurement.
{"formula": "FeNiP", "space_group": "P-62m", "property": "plasma frequency and Fermi velocity", "method": {"name": "r²SCAN", "program": "The DFT code and BoltzTraP2 26.3.1", "known_error": "In our tests on 28 metals, its plasma frequencies missed the measured ones by 13% in the median and were mostly too high, most of all in the magnets Fe and FeSn, at 1.7 and 2.6 times the measured."}, "notes": ["BoltzTraP2 interpolated the bands from 1269 irreducible k-points. The sums over the Fermi surface are at 300 K, without spin–orbit coupling, averaged over magnetic domains. The plasma frequency is Drude's, unscreened. All electrons are taken to have one mean free path λ, which isn't calculated. Correlations that make electrons heavier are left out.", "These are the figures of the magnetic order that is given, and can change much with that order.", "The remaining notes are on the crystal's structure and ground state.", "A crystal with this formula and space group has been made, but this one began from another, predicted structure, and needn't have the same arrangement of atoms.", "r²SCAN puts the magnetic metals Cr, Fe and Co too low in energy beside many of their compounds, so one that has been made can seem unstable, most of all where that element is among its competing phases.", "r²SCAN can give a metal moments that are too large, or that the real one lacks, and can choose the wrong order."], "caution": "The crystal's structure or ground state is in some doubt; see the notes after the results.", "values": {"plasma_frequency_eV": 2.15, "rms_fermi_velocity_1e5_m_per_s": 1.92, "resistivity_times_mean_free_path_1e-16_ohm_m2": 22.4, "lowest_plasma_frequency_eV": 1.97, "highest_plasma_frequency_eV": 2.23, "resistivity_times_mean_free_path_along_best_axis_1e-16_ohm_m2": 21.4, "resistivity_times_mean_free_path_along_worst_axis_1e-16_ohm_m2": 24.7}, "structure": {"cell": {"a": 5.809, "c": 3.375}, "sites": [["Fe", "3f", 0.2574, 0, 0], ["Ni", "3g", 0.5972, 0, 0.5], ["P", "1b", 0, 0, 0.5], ["P", "2c", "1/3", "2/3", 0]], "relaxed_in": "r²SCAN", "starting_structure": "a calculated one from the Open Quantum Materials Database"}, "ground_state": {"method": "r²SCAN", "program": "dft", "energy_above_hull_meV_per_atom": 52, "magnetic_order": "antiferromagnetic"}, "notes_on_the_results": {"notes": ["The plasma frequency is 2.23 eV in the ab plane and 1.97 along c, with a root mean square of 2.15. On their own k-mesh, these sums have 0.52 states per eV and atom at the Fermi level.", "The resistivity times λ is 21.4 × 10⁻¹⁶ Ω m² in the ab plane and 24.7 along c, with a harmonic mean of 22.4.", "The remaining notes are on the crystal's structure and ground state.", "The crystal lies 52 meV per atom above another structure of this formula, one built by analogy with a form of FeCoP, in space group Pnma.", "In its magnetic order, a distortion strains the crystal by up to 0.3% and shifts atoms by up to 0.02 Å, which is averaged out in the structure that is given."]}, "run_times": {"this_property": ["r²SCAN single point with band energies, 11 runs (18 atoms, 800 k-points, spin-polarised): from 79 s (bands at 320 k-points) to 5.3 min (bands at 317 k-points) on 16 vCPUs, summing to 38 min.", "BoltzTraP2, band interpolation and Boltzmann transport, 4 runs (18 atoms, 14 bands): from 3 s (72 irreducible k-points) to 8 s (1,269 irreducible k-points) on 4 vCPUs (AMD EPYC), summing to 18 s.", "Together these used 10 vCPU-hours."]}}